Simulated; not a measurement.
{"formula": "Mg3FeCl8", "space_group": "C2/m", "property": "relaxed structure and formation energy", "method": {"name": "r²SCAN+U+rVV10 (U = 2.5 eV on Fe)", "program": "dft", "known_error": "On oxides and halides with a U in our tests, it missed measured formation enthalpies by 0.03 eV per atom and volumes by 2% on average. Its competing phases and elements may have used any of our builds. Put on one zero, their energies agreed within 0.13 meV per atom in nine of ten, but about one magnetic run in fifty ended in another state."}, "notes": ["A learned potential took the relaxation's first steps, and DFT finished it. No distortion of lower symmetry was looked for, except any that an order of spins or orbitals brings, so the crystal may be unstable against one.", "The hull is built from a list of measured and predicted phases of these elements, in the same method. Most of those were relaxed by a learned potential and then loosely by DFT, which in a few left the potential's cell as it was.", "The energies of the metals with a U, and of O₂, F₂ and Cl₂, each have a shift that is fitted to measured formation enthalpies.", "A label such as Mg1 counts that element's sites, in the structure's order.", "The formation energy is relative to hcp Mg, Fe's fitted energy and Cl₂'s fitted energy.", "Its gap is called direct or indirect in the zone of the magnetic cell, which is twice as large as the crystal's primitive cell and folds its bands.", "In our tests on five chlorides and bromides, the gap in r²SCAN with a U was up to 1.5 eV too narrow.", "r²SCAN+U+rVV10 can choose the wrong magnetic order, or give one to a crystal that really has none."], "caution": "Some of these results are doubtful; see the notes after them.", "structure": {"cell": {"a": 12.556, "b": 7.206, "c": 7.174, "beta": 125.55}, "sites": [["Mg", "2a", 0, 0, 0], ["Mg", "4e", 0.25, 0.25, 0], ["Fe", "2b", 0, 0.5, 0], ["Cl", "4i", 0.2437, 0, 0.2343], ["Cl", "4i", 0.2546, 0, 0.7656], ["Cl", "8j", 0.0049, 0.2519, 0.7645]], "relaxed_in": "r²SCAN+U+rVV10 (U = 2.5 eV on Fe)", "before_relaxation": {"source": "a guess, made by putting other elements into another crystal's structure, and relaxing or resizing it with learned potentials", "space_group": "C2/m", "cell": {"a": 12.483, "b": 7.208, "c": 7.755, "beta": 123.1}, "sites": [["Mg", "2a", 0, 0, 0], ["Mg", "4e", 0.25, 0.25, 0], ["Fe", "2b", 0, 0.5, 0], ["Cl", "4i", 0.2385, 0, 0.2119], ["Cl", "4i", 0.2629, 0, 0.7884], ["Cl", "8j", 0.0109, 0.252, 0.7885]]}}, "values": {"formation_energy_eV_per_atom": -1.919, "energy_above_hull_meV_per_atom": 1, "band_gap_eV": 3.26, "gap_is_direct": true, "least_direct_gap_eV": 3.26, "density_g_per_cm3": 2.59, "volume_Å3_per_atom": 22.01, "magnetic_order": "antiferromagnetic", "kind_of_order_is_decided_in_this_method": true, "net_moment_μB_per_formula_unit": 0.0, "dimensions_of_bonding": 2, "is_polar": false, "nearest_neighbours_Å": {"Fe–Cl": 2.49, "Mg–Cl": 2.49}, "neighbours": {"Mg1": "6 Cl (2 at 2.49 and 4 at 2.50 Å) [MgCl₆ octahedron]", "Mg2": "6 Cl (2 at 2.49, 2 at 2.50 and 2 at 2.51 Å) [MgCl₆ octahedron]", "Fe": "6 Cl (4 at 2.49 and 2 at 2.51 Å) [FeCl₆ octahedron]", "Cl1": "3 Mg (1 at 2.49 and 2 at 2.50 Å)", "Cl2": "2 Mg at 2.49 Å and 1 Fe at 2.51 Å", "Cl3": "1 Fe at 2.49 Å and 2 Mg at 2.50 and 2.51 Å"}, "shortest_distances_of_other_pairs_Å": {"Mg–Mg": 3.6, "Mg–Fe": 3.6}, "lowest_mixture_of_other_formulas": [{"formula": "MgCl2", "space_group": "R-3m", "share_of_atoms": 0.75, "formation_energy_eV_per_atom": -2.155, "structure_is_from": "the Materials Project"}, {"formula": "FeCl2", "space_group": "C2/m", "share_of_atoms": 0.25, "formation_energy_eV_per_atom": -1.217, "structure_is_from": "the Materials Project"}], "energy_above_that_mixture_meV_per_atom": 1}, "notes_on_the_results": {"notes": ["The crystal's structure is within 0.1 Å of space group R-3m.", "Through its 6 Cl, each Mg shares edges with 4 Mg and 2 Fe. Through its 6 Cl, Fe shares edges with 6 Mg.", "The strongest bonds, judged by their lengths, form layers, and the shortest contact between those is Cl–Cl at 3.73 Å.", "No other structure of this formula was found to lie lower.", "The spins lie 7.2 Å or more apart and hardly couple, so they would be paramagnetic at all but the lowest temperatures.", "Occupations of the d shells' natural orbitals, out of 1 for each spin, with U = 2.5 eV on Fe: Fe, majority 1.00 × 5 and minority 0.99, 0.13, 0.10, 0.03, 0.02.", "The electrons with a U may settle in several states, and this is the lowest that a search found in this cell."]}, "run_times": {"relaxation_and_ground_state": ["The learned potential PET-OMat, first guess at the structure, which DFT may not use (12 atoms): 8 s on 4 vCPUs (AMD EPYC).", "r²SCAN+U+rVV10 single point, 10 runs: from 10 s (12 atoms, 24 k-points, spin-polarised, light settings) to 33 s (12 atoms, 48 k-points, spin-polarised) on 4 vCPUs (Intel Xeon), summing to 3.4 min.", "r²SCAN+U+rVV10 single point, 11 runs (spin-polarised, light settings): from 6 s (24 atoms, 12 k-points) to 24 s (24 atoms, 32 k-points) on 16 vCPUs, summing to 2.3 min.", "r²SCAN+U+rVV10 search for the lowest filling of the orbitals, 2 runs (spin-polarised, light settings): 43 s (24 atoms, 4 k-points) and 2.6 min (12 atoms, 2×2×2 k-mesh) on 4 vCPUs (Intel Xeon).", "r²SCAN+U+rVV10 relaxation, 4 runs (spin-polarised): from 14 s (12 atoms, 48 k-points, 2 steps) to 93 s (24 atoms, 72 k-points, 2 steps) on 16 vCPUs (Intel Xeon), summing to 2.9 min.", "r²SCAN+U+rVV10 single point with band energies, 2 runs (24 atoms, 72 k-points, spin-polarised): 59 s (bands at 56 k-points) and 72 s (bands at 72 k-points) on 16 vCPUs (Intel Xeon).", "Together these used 2.4 vCPU-hours."]}}